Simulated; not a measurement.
{"formula": "Y3Pd2CuAl3", "space_group": "P-62m", "property": "Bader charges", "method": {"name": "r²SCAN, with Bader's analysis of the density", "program": "our DFT code", "known_error": "In our tests on over 100 crystals, our DFT code's and VASP's mean charges of an element differed by 0.01 e in the median, and by about 0.3 e at most, in perchlorates, where our DFT code's match a calculation with all the electrons."}, "notes": ["A Bader charge is not an oxidation state: in a salt it's usually smaller, and in an alloy it also counts how the atoms share the space.", "Our own script averages the atoms' charges, and gives any maximum of the density on a bond between two like atoms of a non-metal or metalloid to those atoms.", "Electrons between the atoms, as in an electride, count as an atom's unless the density has a maximum there."], "values": {"mean_charges_e": {"Y": 1.64, "Pd": -1.97, "Cu": -2.31, "Al": 0.44}, "mean_basin_volumes_Å3": {"Y": 15.5, "Pd": 27.9, "Cu": 24.9, "Al": 16.1}}, "structure": {"cell": {"a": 7.095, "c": 4.024}, "sites": [["Y", "3f", 0.4121, 0, 0], ["Pd", "2d", "1/3", "2/3", 0.5], ["Cu", "1a", 0, 0, 0], ["Al", "3g", 0.77, 0, 0.5]], "relaxed_in": "r²SCAN", "starting_structure": "a calculated one from the Open Quantum Materials Database"}, "ground_state": {"method": "r²SCAN", "program": "our DFT code", "energy_above_hull_meV_per_atom": 0, "magnetic_order": "none"}, "run_times": {"this_property": ["Our DFT code, r²SCAN single point with Bader charges (9 atoms, 588 k-points): 41 s on 4 vCPUs (AMD EPYC)."]}}